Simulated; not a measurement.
{"formula": "InSn3Se4", "space_group": "P4/mmm", "property": "orbital make-up of the electronic states", "method": {"name": "r²SCAN+rVV10, with Löwdin's projections of the states", "program": "our DFT code", "known_error": "In our tests on 61 crystals, our DFT code and VASP agreed within 0.05 eV on a centre and 1 point on a share nine times in ten, but another choice of orbitals often changes a share by 10 to 60% of itself, and typically moves a centre by 0.1 eV, or by 0.3 for an early metal's d and 0.7 for a metal's p."}, "notes": ["Our DFT code projects the states on free atoms' orbitals, made orthogonal by Löwdin's method, and our own script averages over energy, so counts and shares are approximate.", "A shell's centre is the mean energy of the middle 80% of its filled states, over all its element's atoms, and its marks are the means around their 10% and 90% points. Its count includes its share of the bonds, so a formally empty shell has one too.", "Energies are from the Fermi level, and states are counted down to −17 eV. A shell may have gaps between its marks, so its centre is a mean and needn't be a level. Weight in a distant band can pull a mark far out, and the centre too.", "Densities of states are of both spins, and are converged to about 5%, except beside narrow peaks and in dips. Those at the Fermi level are averaged over about 0.1 eV, so beside a steep edge they take in its tail.", "The rest of the states lies in shells that aren't named, such as most elements' outer s, or in no orbital, as between the atoms.", "These states are calculated without spin–orbit coupling, which would split In 5p, Se 4p and Sn 5p."], "structure": {"cell": {"a": 4.199, "c": 11.952}, "sites": [["In", "1a", 0, 0, 0], ["Sn", "1b", 0, 0, 0.5], ["Sn", "2h", 0.5, 0.5, 0.2494], ["Se", "1c", 0.5, 0.5, 0], ["Se", "1d", 0.5, 0.5, 0.5], ["Se", "2g", 0, 0, 0.2482]], "relaxed_in": "r²SCAN+rVV10", "starting_structure": "a calculated one from the Alexandria database"}, "values": {"filled_shells": {"In 5s": {"electrons_per_atom": 1.5, "centre_eV": -4.48, "lower_mark_eV": -8.0, "upper_mark_eV": -0.4}, "In 5p": {"electrons_per_atom": 1.4, "centre_eV": null, "lower_mark_eV": null, "upper_mark_eV": -1.5}, "Sn 5s": {"electrons_per_atom": 1.9, "centre_eV": -6.26, "lower_mark_eV": -9.2, "upper_mark_eV": -1.1}, "Sn 5p": {"electrons_per_atom": 1.8, "centre_eV": null, "lower_mark_eV": null, "upper_mark_eV": -1.4}, "Se 4p": {"electrons_per_atom": 4.5, "centre_eV": -3.58, "lower_mark_eV": -6.8, "upper_mark_eV": -1.4}}, "states_at_the_fermi_level_per_eV_per_atom": 0.17, "mean_states_per_eV_per_atom_in_ranges_from_the_fermi_level": {"−1.5 to 0 eV": 0.35, "−0.3 to 0 eV": 0.18, "0 to 0.3 eV": 0.19, "0 to 1.5 eV": 0.28}, "shares_at_the_fermi_level_percent": {"Se 4p": 36, "In 5s": 29, "Sn 5p": 15, "In 5p": 9, "Sn 5s": 6, "the rest": 7}, "states_at_the_fermi_level_per_eV_per_atom_of_its_element": {"In 5s": 0.38, "In 5p": 0.11, "Sn 5s": 0.025, "Sn 5p": 0.065, "Se 4p": 0.12}}, "ground_state": {"method": "r²SCAN+rVV10", "program": "our DFT code", "energy_above_hull_meV_per_atom": 65, "magnetic_order": "none"}, "notes_on_the_results": {"notes": ["Part of In 5p lies far down, among the s bands, which pull its lower mark down to −13.9 eV, and can pull its centre too, which comes out at −5.84 eV, so neither is given as a value.", "Part of Sn 5p lies far down, among the s bands, which pull its lower mark down to −13.0 eV, and can pull its centre too, which comes out at −4.65 eV, so neither is given as a value.", "Within 1.5 eV of the Fermi level the density of states, per eV and atom and averaged over about 0.1 eV, is highest (0.54) at +1.35 eV. Within 1.5 eV of the Fermi level it is lowest (0.093) at +0.70 eV.", "The remaining notes are on the crystal's structure and ground state.", "The crystal's relaxation began in space group P4mm with 8 atoms in the primitive cell, and ended within 0.03 Å of the higher symmetry of space group P4/mmm."]}, "run_times": {"this_property": ["Our DFT code, r²SCAN+rVV10 single point with density of states (8 atoms, 243 k-points, 1,536-point k-mesh for the density of states): 19 s on 16 vCPUs (Intel Xeon)."]}}